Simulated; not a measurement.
{"formula": "MgPdO3", "space_group": "R3c", "property": "effective masses", "method": {"name": "r²SCAN without spin–orbit coupling or phonons, as the bare bands' conductivity masses, averaged over each edge's carriers at 300 K", "program": "The DFT code and BoltzTraP2 26.3.1"}, "notes": ["A carrier's mass is the harmonic mean over directions.", "The distance to the next band is the least at one k-point, among the states within 0.1 eV of the edge.", "Coordinates of k are in the reciprocal axes of the conventional cell."], "caution": "Some of these results are doubtful; see the notes after them.", "structure": {"cell": {"a": 5.121, "c": 13.665}, "sites": [["Mg", "6a", 0, 0, 0], ["Pd", "6a", 0, 0, 0.2026], ["O", "18b", 0.0372, 0.3626, 0.2724]], "relaxed_in": "r²SCAN", "starting_structure": "a calculated one from the Open Quantum Materials Database"}, "values": {"electron_mass_mₑ": 1.4, "electron_masses_by_direction_mₑ": {"in the ab plane": 1.2, "along c": 2.2}, "electron_density_of_states_mass_mₑ": 3.6, "effective_density_of_conduction_states_at_300_K_per_cm3": 1.7e+20, "conduction_bottom_at": "zone-boundary point k = (0, 0.5, 1)", "distance_to_the_next_conduction_band_eV": 0.62, "hole_mass_mₑ": 2.2, "hole_masses_by_direction_mₑ": {"in the ab plane": 3.2, "along c": 1.3}, "hole_density_of_states_mass_mₑ": 5.8, "effective_density_of_valence_states_at_300_K_per_cm3": 3.5e+20, "valence_top_at": "zone-boundary point k = (0, 0.5, 1)", "distance_to_the_next_valence_band_eV": 0.16}, "ground_state": {"method": "r²SCAN", "program": "dft", "energy_above_hull_meV_per_atom": 33, "magnetic_order": "none"}, "notes_on_the_results": {"notes": ["The gap of these bands, 1.01 eV, is well under HSE06's with spin–orbit coupling, 2.14, so their edges may be other states than the real ones, or have other shapes.", "The remaining notes are on the crystal's structure and ground state.", "In our tests on compounds of Rh, Ir, Pd, Pt or Au with oxygen or a halogen, so narrow a gap in r²SCAN was typically 45 to 65% narrower than HSE06's, which may itself be too wide."], "on_the_method": {"known_error": "These bands' gap is far from HSE06's, which our tests don't cover, and a light band's mass can then be off by a factor of two or more."}}, "run_times": {"this_property": ["r²SCAN single point with band energies, 2 runs (10 atoms, 108 k-points): 9 s (bands at 21 k-points) and 10 s (bands at 65 k-points) on 4 vCPUs (AMD EPYC).", "r²SCAN single point with band energies, 4 runs (10 atoms, 108 k-points): from 7 s (bands at 259 k-points) to 12 s (bands at 320 k-points) on 16 vCPUs (AMD EPYC), summing to 41 s.", "BoltzTraP2, band interpolation and Boltzmann transport (10 atoms, 5 bands, 597 irreducible k-points): 45 s on 4 vCPUs (AMD EPYC).", "Together these used 15 vCPU-minutes."]}}